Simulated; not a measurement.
{"formula": "Ag2In8Ga", "space_group": "C2/m", "property": "Bader charges", "method": {"name": "r²SCAN, with Bader's analysis of the density", "program": "our DFT code", "known_error": "In our tests on over 100 crystals, our DFT code's and VASP's mean charges of an element differed by 0.01 e in the median, and by about 0.3 e at most, in perchlorates, where our DFT code's match a calculation with all the electrons."}, "notes": ["Sites are numbered by element in the order of the structure's list, and are given only where an element's atoms differ by 0.05 e or more.", "A Bader charge is not an oxidation state: in a salt it's usually smaller, and in an alloy it also counts how the atoms share the space.", "Our own script averages the atoms' charges, and gives any maximum of the density on a bond between two like atoms of a non-metal or metalloid to those atoms.", "Electrons between the atoms, as in an electride, count as an atom's unless the density has a maximum there."], "structure": {"cell": {"a": 20.7, "b": 4.39, "c": 5.961, "beta": 84.32}, "sites": [["Ag", "4i", 0.2687, 0, 0.8527], ["In", "4i", 0.0954, 0, 0.6325], ["In", "4i", 0.1411, 0, 0.124], ["In", "4i", 0.2983, 0, 0.3622], ["In", "4i", 0.4629, 0, 0.7289], ["Ga", "2a", 0, 0, 0]], "relaxed_in": "r²SCAN", "starting_structure": "a calculated one from the Alexandria database"}, "values": {"mean_charges_e": {"Ag": -0.36, "In": 0.13, "Ga": -0.3}, "charges_of_unlike_sites_e": {"In1": 0.06, "In2": 0.18, "In3": 0.19, "In4": 0.08}, "mean_basin_volumes_Å3": {"Ag": 21.2, "In": 25.7, "Ga": 21.2}}, "ground_state": {"method": "r²SCAN", "program": "our DFT code", "energy_above_hull_meV_per_atom": 61, "magnetic_order": "none"}, "run_times": {"this_property": ["Our DFT code, r²SCAN single point with Bader charges (11 atoms, 336 k-points): 12 s on 16 vCPUs (AMD EPYC)."]}}